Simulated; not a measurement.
{"formula": "BaSr(O2)2", "space_group": "C2/m", "property": "relaxed structure and formation energy", "method": {"name": "r²SCAN", "program": "dft", "known_error": "On oxides and halides in our tests, it missed measured formation enthalpies by 0.07 eV per atom and volumes by 1% on average. Its competing phases and elements may have used any of our builds. Put on one zero, their energies agreed within 0.13 meV per atom in nine of ten, but about one magnetic run in fifty ended in another state."}, "notes": ["The hull is built from a list of measured and predicted phases of these elements, in the same method. Most of those were relaxed by a learned potential and then loosely by DFT, which in a few left the potential's cell as it was.", "A label such as O1 counts that element's sites, in the structure's order.", "The formation energy is relative to bcc Ba, fcc Sr (ferromagnetic in r²SCAN, unlike the real metal; the moments lower that metal by about 8 meV per Sr atom) and O₂ molecules.", "Our list of phases has no other structure of this formula, so none was compared.", "The gap in r²SCAN is typically 20 to 30% too narrow, by our tests."], "values": {"formation_energy_eV_per_atom": -2.055, "energy_above_hull_meV_per_atom": 37, "cohesive_energy_eV_per_atom": 4.59, "band_gap_eV": 3.5, "gap_is_direct": false, "least_direct_gap_eV": 3.58, "density_g_per_cm3": 5.13, "volume_Å3_per_atom": 15.57, "magnetic_order": "none", "dimensions_of_bonding": 3, "is_polar": false, "nearest_neighbours_Å": {"O–O": 1.48, "Sr–O": 2.54, "Ba–O": 2.65}, "neighbours": {"Ba": "10 O at 2.65 to 2.82 Å", "Sr": "10 O at 2.54 to 3.02 Å", "O1": "1 O at 1.49 Å, 3 Sr (1 at 2.60 and 2 at 2.70 Å) and 2 Ba at 2.76 and 2.82 Å", "O2": "1 O at 1.48 Å, 2 Sr at 2.54 and 3.02 Å and 3 Ba (1 at 2.65 and 2 at 2.70 Å)"}, "shortest_distances_of_other_pairs_Å": {"Ba–Sr": 3.74}, "lowest_mixture_of_other_formulas": [{"formula": "BaO2", "space_group": "I4/mmm", "share_of_atoms": 0.5, "formation_energy_eV_per_atom": -2.087, "structure_is_from": "the Materials Project"}, {"formula": "SrO2", "space_group": "C2/c", "share_of_atoms": 0.5, "formation_energy_eV_per_atom": -2.097, "structure_is_from": "OQMD"}], "energy_above_that_mixture_meV_per_atom": 37}, "structure": {"cell": {"a": 6.689, "b": 5.196, "c": 5.378, "beta": 91.02}, "sites": [["Ba", "2a", 0, 0, 0], ["Sr", "2d", 0, 0.5, 0.5], ["O", "4i", 0.1111, 0, 0.4974], ["O", "4i", 0.3957, 0, 0.044]], "relaxed_in": "r²SCAN", "before_relaxation": {"source": "a calculated one from the Open Quantum Materials Database", "space_group": "C2/m", "cell": {"a": 6.515, "b": 5.145, "c": 5.768, "beta": 92.81}, "sites": [["Ba", "2a", 0, 0, 0], ["Sr", "2d", 0, 0.5, 0.5], ["O", "4i", 0.1132, 0, 0.4873], ["O", "4i", 0.4144, 0, 0.0818]]}}, "notes_on_the_results": {"notes": ["DFT reaches this structure both by itself and after a learned potential has taken the relaxation's first steps. No distortion of lower symmetry was looked for, except any that an order of spins or orbitals brings, so the crystal may be unstable against one.", "Through its 10 O, Ba shares faces with 4 Sr, and edges with 8 Ba and 4 Sr. Through its 10 O, Sr shares faces with 4 Ba, and edges with 4 Ba and 8 Sr.", "The SrO₂ in the mixture lies 9 meV per atom below a measured form, which is in space group I4/mmm (COD 1010114).", "The relaxed crystal is itself among the listed phases, one from OQMD.", "No moments survive from a start with parallel spins.", "The band gap is indirect, from the zone-boundary point k = (1, 0, 0) to the zone-boundary point k = (0.5, 0.5, −0.5). The least direct gap lies at the zone-boundary point k = (1, 0, 0). Here k is in the reciprocal axes of the conventional cell."]}, "run_times": {"relaxation_and_ground_state": ["The learned potential PET-MAD, first guess at the structure, which DFT may not use (6 atoms): 13 s on 4 vCPUs (AMD EPYC).", "r²SCAN single point, 3 runs (6 atoms): from 8 s (108 k-points, spin-polarised) to 13 s (392 k-points) on 4 vCPUs (AMD EPYC), summing to 29 s.", "r²SCAN relaxation, 3 runs (6 atoms): from 6 s (60 k-points, 2 steps) to 13 s (108 k-points, 9 steps) on 4 vCPUs (AMD EPYC), summing to 29 s.", "r²SCAN single point with band energies, 3 runs (6 atoms, 108 k-points): from 6 s (bands at 15 k-points) to 13 s (bands at 181 k-points) on 4 vCPUs (AMD EPYC), summing to 26 s.", "Together these used 6.5 vCPU-minutes."]}}